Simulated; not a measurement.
{"formula": "Ta2O3(TeO3)2", "space_group": "P2_1/c", "property": "point defect", "of": {"defect": "Sb on Te's site", "site": ["Te", "4e", 0.1292, 0.6367, 0.8162]}, "method": {"name": "r²SCAN supercell at one k-point, searched from several starting structures in PBEsol, corrected for its size, and set against HSE06's band edges", "program": "VASP 6.6.1, with our DFT code for the band edges and the permittivity, and pydefect 0.10.1 for the correction", "known_error": "Twenty donors' levels were 0.15 eV from measured ones on average, but the seven deeper than 0.1 eV were 0.4 off and the worst 1.4, and localised holes were up to 0.8 eV too deep; formation energies were 0.5 eV off for Schottky and Frenkel pairs, nearly all in halides, and a like calculation of neutral oxygen vacancies was 0.8 eV off."}, "notes": ["Charges from +1 to −1 were calculated, in a supercell of 104 atoms whose images lie 10.4 Å apart. There, at one mean-value k-point, away from Γ, VASP relaxed nine defect structures with PBEsol, and then, with r²SCAN, the best at each charge that the defect held. A relaxation stops, often at its first step in the second functional, once it is predicted to gain under 4 meV more in the first or 8 meV in the second, and that gain is counted. One that runs out of steps may have up to 50 meV left. The size correction (after Kumagai and Oba) uses a static permittivity of 20 to 27 by axis. Of two sites it is on the one that is lowest at a charge of −1, by 0.16 eV in PBEsol. Its other charges were started only there, and on another site its levels may differ.", "The remaining notes are on the crystal's structure and ground state.", "In a wide-gap oxide of Ti, V, Nb, Ta, Mo or W, the gap in r²SCAN is typically 0 to 15% below the measured edge of absorption, by our tests."], "caution": "Some of these results are doubtful; see the notes after them.", "values": {"host_band_gap_eV": 4.67, "stable_charges": [1, 0, -1], "transition_levels": [{"charges": "+1/0", "above_valence_band_eV": null, "below_conduction_band_eV": null}, {"charges": "0/-1", "above_valence_band_eV": 1.35, "below_conduction_band_eV": 3.33, "kind": "hole localised at the defect"}], "formation_energy_with_fermi_level_at_valence_band_top_eV": {"+1": 0.92, "0": 1.76, "-1": 3.1}, "formation_energy_with_fermi_level_in_mid_gap_eV": 0.77, "growth_for_these_energies": {"favours_the_defect": "most", "chemical_potentials_from_elements_at_0_K_eV": {"Sb": -2.04, "Te": -0.85}, "in_equilibrium_with": ["solid Ta₆O₁₃(TeO₃)₂ (structure by analogy)", "solid SbO₂ from the Materials Project"]}, "unpaired_electrons": {"+1": 0, "0": 1, "-1": 0}}, "structure": {"cell": {"a": 7.155, "b": 7.557, "c": 14.731, "beta": 102.78}, "sites": [["Ta", "4e", 0.0538, 0.2011, 0.9329], ["Ta", "4e", 0.3671, 0.0042, 0.5986], ["Te", "4e", 0.1292, 0.6367, 0.8162], ["Te", "4e", 0.461, 0.064, 0.8338], ["O", "2a", 0, 0, 0], ["O", "2d", 0.5, 0, 0.5], ["O", "4e", 0.0946, 0.5923, 0.6886], ["O", "4e", 0.1142, 0.0977, 0.3531], ["O", "4e", 0.1751, 0.6705, 0.0526], ["O", "4e", 0.2076, 0.196, 0.5439], ["O", "4e", 0.2771, 0.0487, 0.7202], ["O", "4e", 0.2845, 0.065, 0.9104], ["O", "4e", 0.3986, 0.657, 0.8327], ["O", "4e", 0.4803, 0.1914, 0.3284]], "relaxed_in": "r²SCAN", "starting_structure": "a measured one from the Crystallography Open Database"}, "ground_state": {"method": "r²SCAN", "program": "our DFT code", "energy_above_hull_meV_per_atom": 0, "magnetic_order": "none"}, "notes_on_the_results": {"notes": ["Aligned by the mean electrostatic potential, HSE06's valence-band top lies 0.61 eV below r²SCAN's, and its conduction-band bottom 0.32 eV above r²SCAN's, whose gap is 3.74 eV with the supercell's settings. These values leave out spin–orbit coupling, which narrows the ground state's gap by 0.10 eV. Unless it is said below, a deep level stays put while those edges move, so its depth changes by that edge's shift.", "The level (+1/0) isn't settled, since if the localised hole comes out too deep, it comes out too near the valence band. The crossing (+1/−1) doesn't depend on that, and lies 1.09 eV above the valence-band top. At the level (0/−1) the hole is localised on and around one Sb (one with 3 O neighbours). Its energy is taken from the orbital that it empties, in the distorted cell with that orbital filled, since r²SCAN would spread it out, and moves with the valence-band top from r²SCAN to HSE06. In our tests holes that spread this far over their neighbours came out 0.2 to 0.3 eV too deep in a cell of the usual size.", "At a charge of −1, it has 3 O at 1.95 to 2.01 Å, where Te had 3 O at 1.86 to 1.89 Å. At a charge of +1, it has 4 O at 1.86 to 2.14 Å, where Te had 3 O at 1.86 to 1.89 Å, and lies 0.6 Å off the site. At a charge of 0 the defect has the localised hole. 34% of its orbital is on one Sb, with 46% in all on three O nearby. The Sb's 3 bonds to O, of 1.95 to 2.01 Å, shorten by 0.07 Å. The Sb moves 0.21 Å relative to those neighbours.", "The following capture's numbers are only for information, and aren't settled, since the carrier is loosely trapped, and in GaN such a one's emission came out 0.8 eV too low. At a charge of 0 the defect can capture an electron from the conduction-band bottom, which frees 3.33 eV. The atoms then move, by 4.4 amu^½ Å in mass-weighted distance, and give 1.06 eV to phonons, so the emission peaks at 2.27 eV. Of that relaxation, 0.32 eV is the correction for the cell's size, mostly for the ions' polarisation beyond it. The motion and its forces are only those within the cell. By the forces that set off that motion, the phonons' mean energy is 71 meV, and so the Huang–Rhys factor is 15. That makes the band 0.64 eV wide at half its height in the cold, and 0.69 eV at 300 K. The two states' parabolas cross 1.2 eV up, which is the classical barrier to capture without light. Any error in HSE06's gap passes into these energies.", "By this method a hole also traps itself in the perfect crystal, by 0.71 eV, so no more than the rest of its depth binds it to the defect.", "These numbers aren't settled, and are only for information. Counted from the valence-band top, the runs put the level (+1/0) at 0.84 eV.", "O₂ is taken as no richer than at 1000 K and 1 bar, and all else is at 0 K. With the Fermi level less than 1.57 eV below the conduction-band bottom its energy is below zero, so it would form until it had pushed the Fermi level back.", "The charge 0 is stable by only 0.25 eV, which is within this method's error, so it may not be stable at all. Only the nearest neighbours are listed, so longer bonds may be left out. In such a compound of Ta, HSE06's gap may be too wide as well as too narrow, and the levels' depths err with it. The edges' error also passes into the formation energies of charged states, and of those with a shallow or localised carrier."]}, "run_times": {"this_property": ["Our DFT code, r²SCAN single point (52 atoms, 18 k-points): 15 s on 16 vCPUs (Intel Xeon).", "Our DFT code, HSE06 single point with band energies (52 atoms, 8 k-points, bands at 2 k-points): 2.1 min on 32 vCPUs (AMD EPYC).", "Our DFT code, r²SCAN single point with band energies (52 atoms, 24 k-points, bands at 4 k-points): 11 s on 16 vCPUs (AMD EPYC).", "Our DFT code, r²SCAN DFPT Γ-point phonons, permittivity and Born charges with their ground state (52 atoms, 18 k-points, further k-points of its own for the field's response): 2.8 min on 16 vCPUs (AMD EPYC).", "pydefect, finite-size charge corrections, 15 runs: 1 to 2 s each on 4 vCPUs (AMD EPYC), summing to 23 s.", "Its runs, timed or not, include those on the perfect crystal, and any on an element, but not those behind its hull of competing phases."]}}